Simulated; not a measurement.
{"formula": "ErCuIn", "space_group": "P-62m", "property": "electric field gradients and quadrupole couplings", "method": {"name": "r²SCAN", "program": "our DFT code", "known_error": "In our tests on 74 crystals, 83 quadrupole couplings of various elements lay typically 10% from the measured ones, and within 25% four times in five, though small ones can be far off."}, "notes": ["The gradients are for atoms at rest. Vzz is the tensor's principal value of largest size. A coupling is the size of eQVzz/h, for the isotope's tabulated quadrupole moment Q (Stone, IAEA, INDC(NDS)-0833, 2021). A site's number counts its element's sites in the structure's order.", "Spin–orbit coupling is left out, which can move the gradients at and beside In. In our tests it moved some heavy elements' by next to nothing, and Bi's in Bi₂Se₃ by over half.", "In our tests on five metals of lanthanides with 4f in the core, each relaxed in both codes, our DFT code's and VASP's gradients at atoms other than the lanthanide and Pt differed by up to a quarter, and small ones and their asymmetries by more.", "Any hyperfine field from the 4f moments of Er is left out.", "The remaining notes are on the crystal's structure and ground state.", "Er is calculated as trivalent, with its 4f electrons held in the core, so their moment and levels are left out. Its PAW file is pslibrary's, regenerated with an added f projector that was set by agreement with VASP."], "caution": "Some of these results are doubtful; see the notes after them.", "structure": {"cell": {"a": 7.424, "c": 3.825}, "sites": [["Er", "3f", 0.4094, 0, 0], ["Cu", "1a", 0, 0, 0], ["Cu", "2d", "1/3", "2/3", 0.5], ["In", "3g", 0.7431, 0, 0.5]], "relaxed_in": "r²SCAN", "starting_structure": "a calculated one from the Materials Project"}, "values": {"sites": {"Er": {"Vzz_1e21_V_per_m2": null}, "Cu1": {"Vzz_1e21_V_per_m2": 2.51, "asymmetry": 0.0, "Vzz_axis": "along c", "isotope": "63Cu", "quadrupole_coupling_size_MHz": 13.4, "highest_NQR_line_MHz": 6.68}, "Cu2": {"Vzz_1e21_V_per_m2": 2.73, "asymmetry": 0.0, "Vzz_axis": "along c", "isotope": "63Cu", "quadrupole_coupling_size_MHz": 14.5, "highest_NQR_line_MHz": 7.25}, "In": {"Vzz_1e21_V_per_m2": -6.91, "asymmetry": 0.18, "isotope": "115In", "quadrupole_coupling_size_MHz": 129, "highest_NQR_line_MHz": 21.4}}}, "ground_state": {"method": "r²SCAN", "program": "our DFT code", "energy_above_hull_meV_per_atom": 0, "magnetic_order_without_4f_moments": "none"}, "notes_on_the_results": {"notes": ["In 10²¹ V/m², Vzz comes out as −6.15 (asymmetry 0.71) at Er. That isn't given as a value, since the 4f electrons are frozen as a round shell, which leaves out their own gradient.", "At Cu1, a coarser mesh of k-points changes the gradient by 24%.", "By Löwdin's projections, Cu1's d orbitals hold 9.71 electrons, and dxy + dx²−y² − (dxz + dyz)/2 − dz² is +0.01, with z along the axis of Vzz; Cu2's d orbitals hold 9.68 electrons, and dxy + dx²−y² − (dxz + dyz)/2 − dz² is 0.00, with z along the axis of Vzz. These counts move charge from anions to cations, so they compare only between sites with like neighbours, and to about 0.03 electron. A positive imbalance makes Vzz more positive, but uneven p orbitals, which aren't counted, often outweigh it.", "At In, a coarser mesh of k-points may change the gradient by up to a quarter, or by 0.04 × 10²¹ V/m² where it is small."]}, "run_times": {"this_property": ["Our DFT code, r²SCAN single point with electric field gradients (9 atoms, 2,541 k-points): 30 s on 16 vCPUs (AMD EPYC).", "Our DFT code, r²SCAN single point with electric field gradients (9 atoms, 1,377 k-points): 66 s on 4 vCPUs (AMD EPYC).", "Our DFT code, r²SCAN single point (9 atoms, 637 k-points): 47 s on 4 vCPUs (AMD EPYC).", "Together these used 16 vCPU-minutes."]}}